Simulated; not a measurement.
{"formula": "Sr4GaSi3", "space_group": "Pmm2", "property": "phonon-limited electrical resistivity", "method": {"name": "Harmonic phonons and their coupling to the electrons by linear response in r²SCAN, without spin–orbit coupling, and then the Boltzmann equation, whose result our own script scales to the converged plasma energy", "program": "dft", "known_error": "In our tests it gave 0.35 to 1.6 times the measured resistivities of 37 compounds, and typically 0.85 times."}, "notes": ["The mesh of phonons stands for a supercell 12 Å wide. The electrons' smearing of 0.4 eV, with which the phonons were calculated, can hide a weak charge-density wave. For the sums over the Fermi surface, the phonons and their coupling were interpolated onto a much denser mesh.", "The resistivity that is given without an axis is the inverse of the conductivity's mean over directions, the mean free path is a mean too, and the plasma energy a root mean square.", "In our tests on 20 superconductors, λ in r²SCAN was typically 1.5 times the value inferred from experiment."], "caution": "Some of these results are doubtful; see the notes after them.", "structure": {"cell": {"a": 4.152, "b": 4.782, "c": 11.514}, "sites": [["Sr", "1a", 0, 0, 0], ["Sr", "1b", 0, 0.5, 0.4934], ["Sr", "1c", 0.5, 0, 0.2729], ["Sr", "1d", 0.5, 0.5, 0.7748], ["Ga", "1a", 0, 0, 0.6974], ["Si", "1b", 0, 0.5, 0.1976], ["Si", "1c", 0.5, 0, 0.5683], ["Si", "1d", 0.5, 0.5, 0.0744]], "relaxed_in": "r²SCAN", "starting_structure": "a calculated one from the Materials Project"}, "values": {"resistivity_300K_microohm_cm": 44, "resistivity_by_axis_300K_microohm_cm": {"a": 30, "b": 30, "c": 1700}, "resistivity_rise_300K_percent_per_K": 0.36, "resistivity_77K_microohm_cm": 7.0, "resistivity_of_8nm_wire_along_best_of_three_axes_300K_microohm_cm": 45, "current_weighted_mean_free_path_300K_nm": 13, "drude_lifetime_300K_fs": 23, "electronic_thermal_conductivity_by_wiedemann_franz_300K_W_per_m_K": 17, "plasma_energy_eV": 2.2, "plasma_energy_by_axis_eV": {"a": 2.6, "b": 2.8, "c": 0.34}, "root_mean_square_fermi_speed_1e6_m_per_s": 0.47, "states_of_both_spins_at_fermi_level_per_eV_per_atom": 0.24, "electron_phonon_coupling_lambda": 0.19, "transport_electron_phonon_coupling": 0.19, "phonon_energy_below_which_half_of_the_transport_coupling_lies_meV": 15, "phonon_energy_below_which_half_of_the_resistivity_at_77K_lies_meV": 12}, "ground_state": {"method": "r²SCAN", "program": "dft", "energy_above_hull_meV_per_atom": 3, "magnetic_order": "none"}, "notes_on_the_results": {"notes": ["In μΩ cm, the resistivity is 1207 times the transport coupling, λ_tr, over the square of the plasma energy in eV, times 0.95 for how fully 300 K excites the phonons, and times 0.95 for the rest: the current favours the states that scatter least, and the bands change within kT of the Fermi level. The rise with temperature and the value at 77 K are by Ziman's formula, which at 77 K lay 10 to 80% above the full Boltzmann equation in our tests.", "The wire is a square one along b, the best of three directions at right angles, whose walls scatter every electron diffusely. Wires in other directions may differ: in our two tests on cubic metals, they gave up to 7% more in NiAl, and about twice as much in ReO₃.", "The mean free path isn't scaled to the converged plasma energy, and its convergence with the mesh for the Fermi surface wasn't checked. With an eighth of the points on the mesh for the Fermi surface, the resistivity comes out within 1%, and the wire's differs by 1%. The full mesh's density of states is within 3% of the converged one. The phonons' own mesh wasn't refined. The phonons were calculated directly at none of the wavevectors that would double the primitive cell, so an instability there could be missed."]}, "run_times": {"this_property": ["r²SCAN single point, 2 runs (8 atoms): 8 s (40 k-points) and 31 s (378 k-points) on 4 vCPUs (Intel Xeon).", "r²SCAN relaxation (8 atoms, 168 k-points, 3 steps): 22 s on 4 vCPUs (Intel Xeon 6975P-C).", "r²SCAN DFPT electron–phonon coupling with its ground state, Boltzmann resistivity and Eliashberg equations (8 atoms, 243 k-points, 9-point q-mesh, 4,608-point fine k- and q-mesh): 8.9 min on 60 vCPUs (AMD EPYC).", "Together these used 9.0 vCPU-hours."]}}